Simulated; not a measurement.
{"formula": "TbV4Fe8", "space_group": "I4/mmm", "property": "plasma frequency and Fermi velocity", "method": {"name": "r²SCAN", "program": "Our DFT code and BoltzTraP2 26.3.1", "known_error": "In our tests on 28 metals, its plasma frequencies missed the measured ones by 13% in the median and were mostly too high, most of all in the magnets Fe and FeSn, at 1.7 and 2.6 times the measured."}, "notes": ["BoltzTraP2 interpolated the bands from 351 irreducible k-points. The sums over the Fermi surface are at 300 K, without spin–orbit coupling. The plasma frequency is Drude's, unscreened. All electrons are taken to have one mean free path λ, which isn't calculated. Correlations that make electrons heavier are left out.", "These are the figures of the magnetic order that is given, and can change much with that order.", "The remaining notes are on the crystal's structure and ground state.", "Tb is calculated as trivalent, with its 4f electrons held in the core, so their moment and levels are left out. Its PAW file is pslibrary's, regenerated with an added f projector that was set by agreement with VASP.", "r²SCAN puts the magnetic metals Cr, Fe and Co too low in energy beside many of their compounds, so one that has been made can seem unstable, most of all where that element is among its competing phases.", "r²SCAN can give a metal moments that are too large, or that the real one lacks, and can choose the wrong order."], "values": {"plasma_frequency_eV": 2.41, "rms_fermi_velocity_1e5_m_per_s": 2.41, "resistivity_times_mean_free_path_1e-16_ohm_m2": 22.4, "lowest_plasma_frequency_eV": 2.23, "highest_plasma_frequency_eV": 2.75, "resistivity_times_mean_free_path_along_best_axis_1e-16_ohm_m2": 18.3, "resistivity_times_mean_free_path_along_worst_axis_1e-16_ohm_m2": 25.2, "spin_polarisation_of_current_percent": 58}, "structure": {"cell": {"a": 8.618, "c": 4.745}, "sites": [["Tb", "2a", 0, 0, 0], ["V", "8i", 0.3581, 0, 0], ["Fe", "8f", 0.25, 0.25, 0.25], ["Fe", "8j", 0.2727, 0.5, 0]], "relaxed_in": "r²SCAN", "starting_structure": "a calculated one from the Materials Project"}, "ground_state": {"method": "r²SCAN", "program": "our DFT code", "energy_above_hull_meV_per_atom": 76, "magnetic_order_without_4f_moments": "ferrimagnetic"}, "notes_on_the_results": {"notes": ["The plasma frequency is 2.23 eV in the ab plane and 2.75 along c, with a root mean square of 2.41.", "The resistivity times λ is 25.2 × 10⁻¹⁶ Ω m² in the ab plane and 18.3 along c, with a harmonic mean of 22.4.", "The mean plasma frequency is 2.14 eV for the majority spin and 1.11 eV for the minority spin, which add in squares. In these sums the two spins have 0.40 and 0.12 states per eV and atom, with root-mean-square velocities of 2.43 and 2.32 × 10⁵ m/s. With one relaxation time, the current's spin polarisation is 58%, in favour of the majority spin."]}, "run_times": {"this_property": ["Our DFT code, r²SCAN single point with band energies, 5 runs (13 atoms, 648 k-points, spin-polarised): from 25 s (bands at 120 k-points) to 49 s (bands at 320 k-points) on 16 vCPUs (AMD EPYC), summing to 3.1 min.", "BoltzTraP2, band interpolation and Boltzmann transport, 3 runs (13 atoms, 17 bands): from 8 s (60 irreducible k-points) to 9 s (351 irreducible k-points) on 4 vCPUs (AMD EPYC), summing to 25 s.", "Together these used 52 vCPU-minutes."]}}